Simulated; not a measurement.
{"material": "Ni2TiSn", "space_group": "Fm-3m (225)", "method": "Plane-wave PAW DFT in our DFT code, on a perfect, fully ordered crystal, which may really be disordered, or stable only at another pressure or temperature. The main method, r²SCAN, relaxed it at 0 K within its space group, and searched its primitive cell for a lower electronic or magnetic state. Its Fermi surface is in r²SCAN, PBEsol, LAK (the meta-GGA of Lebeda, Aschebrock and Kümmel), HSE06 and r²SCAN with spin–orbit coupling, all from that structure and any moments, with no further search. Spin–orbit coupling is left out unless it's named. The interpolated bands were cut into sheets at a row of energies, for a thermal mean at 295 K, and Chambers's formula was summed over the electrons' semiclassical orbits on them, without magnetic breakdown. Except in any section on phonons, the scattering isn't calculated. Every state is assumed to have either the same mean free path λ or the same relaxation time, whose size then cancels from the weak-field Hall coefficient.", "definitions": "The Hall tensor R is that of E = (R B) × J, and is negative for electrons. Its mean is a third of its trace. The Hall density is 1/|eR|, from that mean, and counts the carriers only for a single round pocket. ρλ is the resistivity times an equal path, and its mean is that of the mean conductivity. The Hall mobility is the size of the mean R over the mean resistivity, so in an anisotropic metal it mixes directions. It's left out where the anisotropy is extreme, or puts it above the mobility for every choice of axes. The ballistic conductance is per area of the named plane. x lies along a, y in the plane of a and b, and z at right angles to both.", "tests": "Our tests, as shares of a Hall tensor's largest component (or of 0.5e-10 m³/C, if that is more), for assumed scattering: in the main method, finer meshes and sheets moved about 4,000 metals' tensors at 0 K by a median 0.3%, about one in 100 by over 10%, and the worst by 56%. Our own sum over the triangles stands in for the orbits where the usual sheets failed, where ρλ differs over tenfold between directions, or where the tensors at 0 and 295 K lie very far apart. In PBEsol, VASP with BoltzTraP2 repeated 131 cells of up to 8 atoms within a median 2.5% for equal paths and 5% for equal times, though a tenth were over about 20% off, and the worst 73%. The finer settings moved the mean transverse magnetoresistance at 100 T nm by a median 0.3% of itself and up to 20%, where it's over 0.001%. HSE06's k-mesh is twice as coarse as the others', and neither it nor the phonons' meshes were tested.", "lab_check": "Our Hall coefficients missed their lab check, which was fixed beforehand for equal paths. In 15 nonmagnetic compounds at room temperature, two of them silicides and none an aluminide, the main method's differed from the measured ones by a median 59%, with one sign wrong, and 5 of 14 elements' signs were wrong too. For equal times the compounds' differed by 57%, with no sign wrong. With the phonons' own scattering they differed by 39%, with no sign wrong, in the 14 that gave a value. Most of the measurements are of films or were read off figures, and three doubtful ones were left out. Other studies of three of our worst misses, which we looked for only afterwards, differ from those used by up to tenfold and lie nearer to ours, so these figures may overstate our errors up to twofold.", "series": ["Crystals in Fm-3m with 2 Ni, 1 Sn and 1 X in the primitive cell: Hall coefficients", "Crystals in Fm-3m with 2 Ni, 1 Ti and 1 X in the primitive cell: Hall coefficients"], "doubts": ["Some of these results are doubtful; see the notes after them."], "with_the_phonons'_scattering": {"method": "The linearised Boltzmann equation was solved at 295 K, at each functional's own 0 K lattice and without spin–orbit coupling, with harmonic phonons and their couplings from density-functional perturbation theory. It leaves out thermal expansion, anharmonicity, defects and all other scattering. The mean free path is ρλ over the resistivity, averaged over three axes.", "no_result": {"r²SCAN": "Its harmonic phonons have imaginary modes, of up to 5i meV, beside which the scattering has no converged value.", "PBEsol": "Its harmonic phonons have imaginary modes, of up to 6i meV, beside which the scattering has no converged value.", "RPBE": "Its harmonic phonons have imaginary modes, of up to 5.2i meV, beside which the scattering has no converged value."}}, "Hall_coefficient_at_295_K_for_assumed_scattering_1e-10_m3_C": {"r²SCAN": {"equal_mean_free_paths": 2.99, "equal_relaxation_times": 1.81}, "PBEsol": {"equal_mean_free_paths": 2.96, "equal_relaxation_times": 1.75}, "LAK": {"equal_mean_free_paths": 3.13, "equal_relaxation_times": 2.04}, "HSE06": {"equal_mean_free_paths": 3.48, "equal_relaxation_times": 2.44}, "r²SCAN with spin–orbit coupling": {"equal_mean_free_paths": 3.01, "equal_relaxation_times": 1.82}}, "its_mean_for_equal_paths": {"sign": "All 5 methods with a value have it positive, though they share that assumption.", "range_across_methods_1e-10_m3_C": 0.52, "as_percent_of_their_mean_size": 17.0}, "from_that_mean": {"r²SCAN": {"sign": "as of holes", "Hall_density_1e22_per_cm3": 2.09, "Hall_density_per_atom": 0.291, "Hall_mobility_for_each_nm_of_path_cm2_V_s": 2.32}, "PBEsol": {"sign": "as of holes", "Hall_density_1e22_per_cm3": 2.11, "Hall_density_per_atom": 0.294, "Hall_mobility_for_each_nm_of_path_cm2_V_s": 2.29}, "LAK": {"sign": "as of holes", "Hall_density_1e22_per_cm3": 2.0, "Hall_density_per_atom": 0.279, "Hall_mobility_for_each_nm_of_path_cm2_V_s": 2.35}, "HSE06": {"sign": "as of holes", "Hall_density_1e22_per_cm3": 1.79, "Hall_density_per_atom": 0.25, "Hall_mobility_for_each_nm_of_path_cm2_V_s": 2.42}, "r²SCAN with spin–orbit coupling": {"sign": "as of holes", "Hall_density_1e22_per_cm3": 2.07, "Hall_density_per_atom": 0.29, "Hall_mobility_for_each_nm_of_path_cm2_V_s": 2.33}}, "by_band_in_r²SCAN_for_equal_paths": {"about": "The bands near the Fermi level, upwards in energy, but for those with next to no part. Two that a screw axis sticks together on a face of the zone count as one.", "bands": [{"percent_of_the_conductivity": 59.3, "part_of_the_mean_Hall_coefficient_1e-10_m3_C": 5.39}, {"percent_of_the_conductivity": 40.7, "part_of_the_mean_Hall_coefficient_1e-10_m3_C": -2.4}]}, "magnetoresistance": {"about": "The rise of the resistivity in a field, in % and to no finer than 0.001, for equal paths. It depends only on the field times the path. A mean is over fields and currents along x, y and z. These values have no lab check.", "transverse_mean": {"r²SCAN": {"100 T nm": 0.56, "1000 T nm": 35.0}, "PBEsol": {"100 T nm": 0.57, "1000 T nm": 36.0}, "LAK": {"100 T nm": 0.57, "1000 T nm": 36.0}, "HSE06": {"100 T nm": 0.62, "1000 T nm": 40.0}, "r²SCAN with spin–orbit coupling": {"100 T nm": 0.52, "1000 T nm": 35.0}}, "longitudinal_mean": {"r²SCAN": {"100 T nm": 0.16, "1000 T nm": 2.7}, "PBEsol": {"100 T nm": 0.17, "1000 T nm": 3.0}, "LAK": {"100 T nm": 0.16, "1000 T nm": 2.6}, "HSE06": {"100 T nm": 0.15, "1000 T nm": 2.2}, "r²SCAN with spin–orbit coupling": {"100 T nm": 0.12, "1000 T nm": 2.5}}}, "Fermi_surface": {"r²SCAN": {"rho_lambda_1e-16_ohm_m2": 12.9, "mean_speed_1e5_m_s": 3.72, "ballistic_conductance_1e15_S_m2": {"(001)": 0.563, "(110)": 0.578, "(111)": 0.602}}, "PBEsol": {"rho_lambda_1e-16_ohm_m2": 12.9, "mean_speed_1e5_m_s": 3.45, "ballistic_conductance_1e15_S_m2": {"(001)": 0.56, "(110)": 0.575, "(111)": 0.6}}, "LAK": {"rho_lambda_1e-16_ohm_m2": 13.3, "mean_speed_1e5_m_s": 3.7, "ballistic_conductance_1e15_S_m2": {"(001)": 0.544, "(110)": 0.56, "(111)": 0.583}}, "HSE06": {"rho_lambda_1e-16_ohm_m2": 14.4, "mean_speed_1e5_m_s": 5.12, "ballistic_conductance_1e15_S_m2": {"(001)": 0.501, "(110)": 0.52, "(111)": 0.538}}, "r²SCAN with spin–orbit coupling": {"rho_lambda_1e-16_ohm_m2": 12.9, "mean_speed_1e5_m_s": 3.71, "ballistic_conductance_1e15_S_m2": {"(001)": 0.561, "(110)": 0.575, "(111)": 0.599}}}, "at_0_K": {"Hall_coefficient_1e-10_m3_C": {"r²SCAN": {"equal_mean_free_paths": 3.1, "equal_relaxation_times": 1.95}}, "largest_change_of_a_component_with_finer_meshes_and_sheets_in_r²SCAN": {"equal_mean_free_paths": {"1e-10_m3_C": 0.003, "percent_of_the_largest_component": 0.1}, "equal_relaxation_times": {"1e-10_m3_C": 0.003, "percent_of_the_largest_component": 0.2}}}, "copper_calculated_likewise": {"Hall_coefficient_at_295_K_1e-10_m3_C": {"with_the_phonons'_scattering": {"r²SCAN": -0.399, "PBEsol": -0.389, "RPBE": -0.477}, "equal_mean_free_paths": {"r²SCAN": -0.357, "PBEsol": -0.358, "LAK": -0.35, "HSE06": -0.375}, "equal_relaxation_times": {"r²SCAN": -0.452, "PBEsol": -0.453, "LAK": -0.444, "HSE06": -0.472}}, "transverse_magnetoresistance_at_100_T_nm_percent": {"r²SCAN": 0.027, "PBEsol": 0.027, "LAK": 0.027, "HSE06": 0.028}}, "structure_in_r²SCAN": {"conventional_cell": {"lengths_A": [6.0666, 6.0666, 6.0666], "angles_deg": [90.0, 90.0, 90.0]}, "primitive_vectors_A": [[0.0, 3.0333, 3.0333], [3.0333, 0.0, 3.0333], [3.0333, 3.0333, 0.0]], "fractional_sites": [["Ni", 0.25, 0.25, 0.25], ["Ni", 0.75, 0.75, 0.75], ["Ti", 0.0, 0.0, 0.0], ["Sn", 0.5, 0.5, 0.5]]}, "notes_on_the_results": {"doubts": ["In HSE06 the program warned of a possible lower state, with a gap or unpaired spins, though true metals can get that warning too. None was searched for.", "Its lattice has imaginary harmonic phonons at 295 K in r²SCAN, PBEsol and RPBE, of up to 6i meV. Whether the real crystal keeps this structure wasn't calculated. In r²SCAN the program warned that its phonons hadn't converged with their meshes."]}, "run_times": ["r²SCAN relaxation of the crystal, with a search for lower electronic states, in our DFT code (4 atoms): 43 s on 32 vCPUs (Intel Xeon).", "r²SCAN Fermi sheets at 295 K, with their orbits in a magnetic field, in our DFT code (4 atoms): 105 s on 16 vCPUs (AMD EPYC 9R45).", "r²SCAN Fermi sheets at 0 K, with their orbits in a magnetic field, in our DFT code, 2 runs (4 atoms): 10 to 32 s each on 16 vCPUs (AMD EPYC 9755, Intel Xeon).", "PBEsol Fermi sheets at 295 K, with their orbits in a magnetic field, in our DFT code (4 atoms): 63 s on 16 vCPUs (AMD EPYC).", "LAK Fermi sheets at 295 K, with their orbits in a magnetic field, in our DFT code (4 atoms): 62 s on 16 vCPUs (AMD EPYC).", "HSE06 Fermi sheets at 295 K, with their orbits in a magnetic field, in our DFT code (4 atoms): 142 s on 16 vCPUs (Intel Xeon).", "r²SCAN with spin–orbit coupling Fermi sheets at 295 K, with their orbits in a magnetic field, in our DFT code (4 atoms): 40 s on 16 vCPUs (AMD EPYC).", "r²SCAN phonons and their Hall coefficient, in our DFT code (4 atoms): 568 s on 32 vCPUs (Intel Xeon).", "PBEsol relaxation of the crystal, with a search for lower electronic states, in our DFT code (4 atoms): 16 s on 32 vCPUs (AMD EPYC).", "PBEsol phonons and their Hall coefficient, in our DFT code (4 atoms): 439 s on 32 vCPUs (AMD EPYC).", "RPBE relaxation of the crystal, with a search for lower electronic states, in our DFT code (4 atoms): 98 s on 32 vCPUs (Intel Xeon).", "RPBE phonons and their Hall coefficient, in our DFT code (4 atoms): 612 s on 32 vCPUs (Intel Xeon)."]}